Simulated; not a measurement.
{"formula": "Ag2Te2Se5", "space_group": "Ima2", "property": "electric field gradients and quadrupole couplings", "method": {"name": "r²SCAN+rVV10", "program": "dft", "known_error": "In our tests on 74 crystals, 83 quadrupole couplings of various elements lay typically 10% from the measured ones, and within 25% four times in five, though small ones can be far off."}, "notes": ["The gradients are for atoms at rest. Vzz is the tensor's principal value of largest size. A site's number counts its element's sites in the structure's order.", "Spin–orbit coupling is left out, which can move the gradients at and beside Te. In our tests it moved some heavy elements' by next to nothing, and Bi's in Bi₂Se₃ by over half.", "The remaining notes are on the crystal's structure and ground state.", "r²SCAN+rVV10 puts Cu's and Ag's filled d levels too high, so such a compound's gap is typically 0.6 to 1.1 eV too narrow, and can close."], "caution": "The crystal's structure or ground state is in some doubt; see the notes after the results.", "structure": {"cell": {"a": 17.647, "b": 6.85, "c": 8.263}, "sites": [["Ag", "8c", 0.1303, 0.06, 0], ["Te", "4a", 0, 0, 0.4825], ["Te", "4b", 0.25, 0.5558, 0.9638], ["Se", "4b", 0.25, 0.2407, 0.116], ["Se", "8c", 0.0566, 0.2346, 0.2885], ["Se", "8c", 0.138, 0.7096, 0.1126]], "relaxed_in": "r²SCAN+rVV10", "starting_structure": "a calculated one from the Alexandria database"}, "values": {"sites": {"Ag": {"Vzz_1e21_V_per_m2": 10.5, "asymmetry": 0.41, "Vzz_axis": "at 89° to its shortest bond (to Se)"}, "Te1": {"Vzz_1e21_V_per_m2": -14.5, "asymmetry": 0.2}, "Te2": {"Vzz_1e21_V_per_m2": -29.2, "asymmetry": 0.23}, "Se1": {"Vzz_1e21_V_per_m2": 46.4, "asymmetry": 0.22}, "Se2": {"Vzz_1e21_V_per_m2": 39.6, "asymmetry": 0.11}, "Se3": {"Vzz_1e21_V_per_m2": 39.9, "asymmetry": 0.52}}}, "ground_state": {"method": "r²SCAN+rVV10", "program": "dft", "energy_above_hull_meV_per_atom": 75, "magnetic_order": "none"}, "notes_on_the_results": {"notes": ["By Löwdin's projections, Ag's d orbitals hold 9.87 electrons, and dxy + dx²−y² − (dxz + dyz)/2 − dz² is −0.03, with z along the axis of Vzz. These counts move charge from anions to cations, so they compare only between sites with like neighbours, and to about 0.03 electron. A positive imbalance makes Vzz more positive, but uneven p orbitals, which aren't counted, often outweigh it.", "The remaining notes are on the crystal's structure and ground state.", "The ground state's band edges weren't searched for again with spin–orbit coupling, so its gap with that may be too wide."]}, "run_times": {"this_property": ["r²SCAN+rVV10 single point with electric field gradients (18 atoms, 96 k-points): 50 s on 16 vCPUs (Intel Xeon).", "r²SCAN+rVV10 single point (18 atoms, 96 k-points): 54 s on 16 vCPUs (Intel Xeon).", "Together these used 28 vCPU-minutes."]}}